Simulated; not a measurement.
{"formula": "Rb2GeS3", "space_group": "C2/m", "property": "point defect", "of": {"defect": "Cl on S's site", "site": ["S", "4i", 0.3873, 0, 0.5949]}, "method": {"name": "r²SCAN+rVV10 supercell at one k-point, searched from several starting structures in PBEsol, corrected for its size, and set against HSE06's band edges", "program": "VASP 6.6.1, with our DFT code for the band edges and the permittivity, and pydefect 0.10.1 for the correction"}, "notes": ["The remaining notes are on the crystal's structure and ground state.", "The gap in r²SCAN+rVV10 is typically 20 to 30% too narrow, by our tests."], "caution": "Some of these results are doubtful; see the notes after them.", "structure": {"cell": {"a": 13.328, "b": 6.864, "c": 9.581, "beta": 124.89}, "sites": [["Rb", "4i", 0.082, 0, 0.3626], ["Rb", "4i", 0.3059, 0, 0.1844], ["Ge", "4i", 0.3804, 0, 0.8144], ["S", "4g", 0, 0.2552, 0], ["S", "4i", 0.2035, 0, 0.7739], ["S", "4i", 0.3873, 0, 0.5949]], "relaxed_in": "r²SCAN+rVV10", "starting_structure": "a measured one from the Crystallography Open Database"}, "values": {"host_band_gap_eV": 3.39, "stable_charges": [1, 0, -1], "transition_levels": [{"charges": "+1/0", "above_valence_band_eV": 2.08, "below_conduction_band_eV": 1.31}, {"charges": "0/-1", "above_valence_band_eV": 2.18, "below_conduction_band_eV": 1.21}], "formation_energy_with_fermi_level_at_valence_band_top_eV": {"+1": -0.71, "0": 1.37, "-1": 3.55}, "formation_energy_with_fermi_level_in_mid_gap_eV": 0.98, "growth_for_these_energies": {"favours_the_defect": "most", "chemical_potentials_from_elements_at_0_K_eV": {"Cl": -2.35, "S": -0.77}, "in_equilibrium_with": ["elemental Ge", "solid Rb₂Ge₂S₅ from the Materials Project", "solid RbCl from the Materials Project"]}, "unpaired_electrons": {"+1": 0, "0": 1, "-1": 0}, "capture_of_a_carrier": {"charge_before": 0, "captures": "hole", "zero_phonon_line_eV": 2.08, "relaxation_energy_eV": 1.27, "mean_phonon_energy_meV": 27, "huang_rhys_factor": 46.7, "classical_barrier_to_nonradiative_capture_eV": 0.13, "emission_peak_if_radiative_eV": 0.81, "emission_width_at_300_K_eV": 0.63}}, "ground_state": {"method": "r²SCAN+rVV10", "program": "our DFT code", "energy_above_hull_meV_per_atom": 0, "magnetic_order": "none"}, "notes_on_the_results": {"notes": ["Charges from +1 to −1 were calculated, in a supercell of 48 atoms whose images lie 11.8 Å apart. There, at one mean-value k-point, away from Γ, VASP relaxed twelve defect structures with PBEsol, and then, with r²SCAN+rVV10, the best at each charge that the defect held. A relaxation stops, often at its first step in the second functional, once it is predicted to gain under 4 meV more in the first or 8 meV in the second, and that gain is counted. One that runs out of steps may have up to 50 meV left. The size correction (after Kumagai and Oba) uses a static permittivity of 6.2 to 7.6 by axis. Of three sites it is on the one that is lowest at a charge of +1, by 0.04 and 0.57 eV in PBEsol. Its other charges were started only there, and on another site its levels may differ.", "Aligned by the mean electrostatic potential, HSE06's valence-band top lies 0.43 eV below r²SCAN+rVV10's, and its conduction-band bottom 0.33 eV above r²SCAN+rVV10's, whose gap is 2.64 eV with the supercell's settings. Unless it is said below, a deep level stays put while those edges move, so its depth changes by that edge's shift.", "At a charge of +1, it has 1 Ge at 2.29 Å, where S had 1 Ge at 2.16 Å. At a charge of 0, with one unpaired electron and 69% of the atoms' spin on one Ge, one S and one Cl, it has 1 Ge at 2.74 Å and 5 Rb at 3.18 to 3.48 Å, where S had 1 Ge at 2.16 Å and 4 Rb at 3.34 to 3.45 Å, and lies 0.4 Å off the site. At a charge of −1, it has 5 Rb at 3.00 to 3.57 Å and 1 Ge at 3.08 Å, where S had 1 Ge at 2.16 Å and 4 Rb at 3.34 to 3.45 Å, and lies 0.9 Å off the site.", "At a charge of 0 the defect can capture a hole from the valence-band top, which frees 2.08 eV. The atoms then move, by 5.1 amu^½ Å in mass-weighted distance, and give 1.27 eV to phonons, so the emission peaks at 0.81 eV. Of that relaxation, 0.23 eV is the correction for the cell's size, mostly for the ions' polarisation beyond it. The motion and its forces are only those within the cell. By the forces that set off that motion, the phonons' mean energy is 27 meV, and so the Huang–Rhys factor is 47. That makes the band 0.44 eV wide at half its height in the cold, and 0.63 eV at 300 K. The two states' parabolas cross 0.13 eV up, which is the classical barrier to capture without light. Any error in HSE06's gap passes into these energies. Stiff modes rule the phonons' mean energy, so the Huang–Rhys factor is a lower bound. The hole is taken from its band's edge, though by this method it first traps itself in this crystal, by 0.33 eV, which would lower the zero-phonon line by as much. In our tests in GaN, this method's emission peaks were 0.15 to 0.9 eV too low.", "Cl₂ is taken as no richer than at 1000 K and 1 bar, and all else is at 0 K. With the Fermi level less than 0.71 eV above the valence-band top its energy is below zero, so it would form until it had pushed the Fermi level back.", "The charge 0 is stable by only 0.05 eV, which is within this method's error, so it may not be stable at all. Only the nearest neighbours are listed, so longer bonds may be left out. HSE06 often makes so wide a gap too narrow, by a few tenths of an eV or, in the widest, by over 2 eV, so levels may lie further from one edge or both than is given, and one just inside the true gap may be missed. The edges' error also passes into the formation energies of charged states, and of those with a shallow or localised carrier.", "The remaining notes are on the crystal's structure and ground state.", "Learned potentials relaxed some other structures of this formula and put them higher, and DFT didn't calculate them, so one may still be lower."], "on_the_method": {"known_error": "Twenty donors' levels were 0.15 eV from measured ones on average, but the seven deeper than 0.1 eV were 0.4 off and the worst 1.4; formation energies were 0.5 eV off for Schottky and Frenkel pairs, nearly all in halides, and a like calculation of neutral oxygen vacancies was 0.8 eV off."}}, "run_times": {"this_property": ["Our DFT code, r²SCAN single point, 2 runs (12 atoms): 7 s (30 k-points) and 13 s (108 k-points) on 4 vCPUs (AMD EPYC).", "Our DFT code, r²SCAN single point with band energies (12 atoms, 30 k-points, bands at 69 k-points): 7 s on 16 vCPUs (AMD EPYC).", "Our DFT code, r²SCAN single point with band energies (12 atoms, 30 k-points, bands at 11 k-points): 9 s on 4 vCPUs (AMD EPYC).", "Our DFT code, HSE06 single point with band energies (12 atoms, 30 k-points, bands at 2 k-points): 1.7 min on 16 vCPUs (Intel Xeon).", "Our DFT code, r²SCAN single point with band energies (12 atoms, 60 k-points, bands at 4 k-points): 12 s on 4 vCPUs (Intel Xeon).", "Our DFT code, r²SCAN DFPT Γ-point phonons, permittivity and Born charges with their ground state (12 atoms, 45 k-points, further k-points of its own for the field's response): 37 s on 16 vCPUs (Intel Xeon).", "pydefect, finite-size charge corrections, 13 runs: 2 s each on 4 vCPUs, summing to 26 s.", "Its runs, timed or not, include those on the perfect crystal, and any on an element, but not those behind its hull of competing phases."]}}